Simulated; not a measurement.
{"formula": "LaMg", "space_group": "Pm-3m", "property": "relaxed structure and ground state", "method": {"name": "B3LYP", "program": "dft", "in_general": "The crystal is relaxed with density functional theory in a plane-wave PAW code, using B3LYP, a hybrid functional that was fitted to molecules, with a fifth of exact exchange, with spin. DFT starts from a learned potential's guess (PET-MAD or PET-OMat) where that lies near the starting structure, and from the starting structure too where the guess goes far. A few collinear magnetic orders are tried wherever a moment survives, and the relaxation keeps the starting symmetry unless such an order lowers it. All this is at 0 K, for perfectly ordered crystals, without zero-point energy, spin–orbit coupling, a Hubbard U or long-range dispersion forces. Here r²SCAN relaxes each crystal first and searches its magnetic orders. B3LYP then relaxes it again on a coarser k-mesh, and its energy is corrected to the usual mesh by the change that r²SCAN shows between the two. In HSE06, where we tested it, that leaves an error of about 2 meV per atom in an insulator, and up to 20 in a metal. Where both functionals give a crystal no moments and a gap of over 0.15 eV, and r²SCAN shows that the coarser mesh displaces its structure, that is corrected in the same way."}, "notes": ["B3LYP began from r²SCAN's result, and ran on a coarser k-mesh. Its energy is corrected to the usual mesh by the change that r²SCAN shows between the two, which in a metal leaves it uncertain by 5 to 20 meV per atom."], "values": {"volume_Å3_per_atom": 32.3, "density_g_per_cm3": 4.2, "formation_energy_eV_per_atom": -0.174, "band_gap_eV": 0.0, "magnetic_order": "none"}, "structure": {"cell": {"a": 4.012}, "sites": [["La", "1a", 0, 0, 0], ["Mg", "1b", 0.5, 0.5, 0.5]], "relaxed_in": "B3LYP", "starting_structure": "a measured one from the Crystallography Open Database", "before_relaxation": {"space_group": "Pm-3m", "cell": {"a": 3.97}, "sites": [["La", "1a", 0, 0, 0], ["Mg", "1b", 0.5, 0.5, 0.5]]}}, "measured": ["Measured at an unlisted temperature: a = 3.970 Å (Iandelli and Palenzona, Journal of the Less-Common Metals 9, 1, 1965; COD 1523871). The relaxed volume is 3.2% larger."], "notes_on_the_results": {"notes": ["Relaxed LaMg: space group Pm-3m, 2 atoms in the primitive cell, 32.30 Å³ per atom, 4.20 g/cm³", "Neighbours: La has 8 Mg at 3.47 Å and 6 La at 4.01 Å. Mg has 8 La at 3.47 Å [cube].", "Formation energy: −0.174 eV per atom, from double hcp La (space group P6_3/mmc) and hcp Mg (space group P6_3/mmc).", "Magnetism: no moments. No lower state with moments came from a search in r²SCAN.", "r²SCAN had relaxed the crystal to 31.51 Å³ per atom.", "Band gap (B3LYP): none, so it is a metal."]}, "run_times": {"this_calculation": ["r²SCAN single point, 10 runs: from 3 s (2 atoms, 864 k-points, spin-polarised, light settings) to 11 s (4 atoms, 432 k-points, spin-polarised, light settings) on 4 vCPUs, summing to 55 s.", "r²SCAN relaxation, 2 runs (2 atoms): 6 s (1,458 k-points, 4 steps) and 8 s (3,456 k-points, 3 steps) on 4 vCPUs (Intel Xeon).", "B3LYP relaxation (2 atoms, 686 k-points, 4 steps): 70 s on 16 vCPUs (AMD EPYC).", "Together these used 23 vCPU-minutes."]}}